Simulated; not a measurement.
{"formula": "VPd12Ag3", "space_group": "P4/mmm", "property": "electric field gradients and quadrupole couplings", "method": {"name": "r²SCAN", "program": "dft", "known_error": "In our tests on 74 crystals, none a known magnet or with a U, 83 quadrupole couplings lay typically 10% from the measured ones, but small ones can be far off, and in four salts with nearly degenerate d orbitals Fe's Mössbauer splittings were mostly 1.6 to 3 times too large."}, "notes": ["The gradients are those of the magnetic state, whose order, uneven filling of the orbitals or slight distortion can give a site a gradient or an asymmetry that the structure's symmetry forbids.", "The remaining notes are on the crystal's structure and ground state.", "r²SCAN can give a metal moments that are too large, or that the real one lacks, and can choose the wrong order."], "caution": "Some of these results are doubtful; see the notes after them.", "structure": {"cell": {"a": 3.93, "c": 15.757}, "sites": [["V", "1a", 0, 0, 0], ["Pd", "1c", 0.5, 0.5, 0], ["Pd", "1d", 0.5, 0.5, 0.5], ["Pd", "2h", 0.5, 0.5, 0.246], ["Pd", "4i", 0, 0.5, 0.1178], ["Pd", "4i", 0, 0.5, 0.3737], ["Ag", "1b", 0, 0, 0.5], ["Ag", "2g", 0, 0, 0.2471]], "relaxed_in": "r²SCAN", "starting_structure": "a calculated one from the Alexandria database"}, "values": {"sites": null}, "ground_state": {"method": "r²SCAN", "program": "dft", "energy_above_hull_meV_per_atom": 25, "magnetic_order": "antiferromagnetic"}, "notes_on_the_results": {"notes": ["The gradients are for atoms at rest. Vzz is the tensor's principal value of largest size, in 10²¹ V/m², and η its asymmetry. C_Q is the size of eQVzz/h, for ⁵¹V, which has spin 7/2 and Q = −52 mb (Stone, IAEA, INDC(NDS)-0833, 2021). A site's number counts its element's sites in the structure's order. None is given as a value, since a gradient at V didn't settle.", "The gradient at V didn't settle, since its Vzz of about +0.95 changes by 0.44 on a coarser mesh of k-points.", "Vzz at other sites: Pd1 −5.96, Pd2 +3.65, Pd3 +2.12, Pd4 −3.98, Pd5 +2.35, Ag1 +0.10, Ag2 +0.76.", "At another element's site that isn't called unsure, a coarser mesh of k-points may change the gradient by up to a quarter, or by 0.04 × 10²¹ V/m² where it is small."]}, "run_times": {"this_property": ["r²SCAN single point with electric field gradients, 2 runs (32 atoms, spin-polarised): 75 s (128 k-points) and 80 s (196 k-points) on 16 vCPUs (AMD EPYC)."]}}